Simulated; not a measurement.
{"formula": "TiCoAl", "space_group": "P6_3/mmc", "property": "electric field gradients and quadrupole couplings", "method": {"name": "r²SCAN", "program": "dft", "known_error": "In our tests on 74 crystals, none a known magnet or with a U, 83 quadrupole couplings lay typically 10% from the measured ones, but small ones can be far off, and in four salts with nearly degenerate d orbitals Fe's Mössbauer splittings were mostly 1.6 to 3 times too large."}, "notes": ["The gradients are for atoms at rest. Vzz is the tensor's principal value of largest size. A coupling is the size of eQVzz/h, for the isotope's tabulated quadrupole moment Q (Stone, IAEA, INDC(NDS)-0833, 2021). A site's number counts its element's sites in the structure's order.", "The gradients are those of the magnetic state, whose order, uneven filling of the orbitals or slight distortion can give a site a gradient or an asymmetry that the structure's symmetry forbids. Where it makes a site's atoms differ, the largest is given. An NQR line leaves out the hyperfine field of that order, which would split it.", "The remaining notes are on the crystal's structure and ground state.", "r²SCAN puts the magnetic metals Cr, Fe and Co too low in energy beside many of their compounds, so one that has been made can seem unstable, most of all where that element is among its competing phases.", "r²SCAN can give a metal moments that are too large, or that the real one lacks, and can choose the wrong order."], "caution": "Some of these results are doubtful; see the notes after them.", "values": {"sites": {"Ti": {"Vzz_1e21_V_per_m2": 0.81, "asymmetry": 0.0, "isotope": "49Ti", "quadrupole_coupling_size_MHz": 4.83, "highest_NQR_line_MHz": 1.03}, "Co": {"Vzz_1e21_V_per_m2": 1.06, "asymmetry": 0.0, "isotope": "59Co", "quadrupole_coupling_size_MHz": 10.7, "highest_NQR_line_MHz": 2.3}, "Al1": {"Vzz_1e21_V_per_m2": 0.66, "asymmetry": 0.0, "Vzz_axis": "along c (towards a neighbouring Al)", "isotope": "27Al", "quadrupole_coupling_size_MHz": 2.35, "highest_NQR_line_MHz": 0.704}, "Al2": {"Vzz_1e21_V_per_m2": 0.51, "asymmetry": 0.0, "Vzz_axis": "along c (towards a neighbouring Al)", "isotope": "27Al", "quadrupole_coupling_size_MHz": 1.81, "highest_NQR_line_MHz": 0.543}}}, "structure": {"cell": {"a": 4.206, "c": 10.762}, "sites": [["Ti", "4f", "1/3", "2/3", 0.103], ["Co", "4f", "1/3", "2/3", 0.6385], ["Al", "2a", 0, 0, 0], ["Al", "2b", 0, 0, 0.25]], "relaxed_in": "r²SCAN", "starting_structure": "a calculated one from the Alexandria database"}, "ground_state": {"method": "r²SCAN", "program": "dft", "energy_above_hull_meV_per_atom": 77, "magnetic_order": "antiferromagnetic"}, "notes_on_the_results": {"notes": ["By Löwdin's projections, Al1's p orbital along the axis of Vzz holds 0.82 electrons, and the two across it 0.93 each on average; Al2's p orbital along the axis of Vzz holds 0.79 electrons, and the two across it 0.97 each on average. These counts move charge from anions to cations, so they compare only between sites with like neighbours, and to about 0.03 electron. In our tests an imbalance of under 0.2 electron followed the gradient poorly.", "At Ti and Co, a coarser mesh of k-points may change the gradient by up to a quarter, or by 0.04 × 10²¹ V/m² where it is small."]}, "run_times": {"this_property": ["r²SCAN single point with electric field gradients, 2 runs (12 atoms, spin-polarised): 25 s (720 k-points) and 57 s (1,350 k-points) on 16 vCPUs (AMD EPYC).", "r²SCAN single point (12 atoms, 720 k-points, spin-polarised): 33 s on 16 vCPUs (AMD EPYC).", "Together these used 31 vCPU-minutes."]}}